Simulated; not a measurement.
{"formula": "ZnCoP2O7", "space_group": "P2_1/c", "property": "altermagnetism and spin splitting", "method": {"name": "r²SCAN+U (U = 2.3 eV on Co)", "program": "dft", "known_error": "Its classing of a given order agreed with a second analysis for all 137 antiferromagnets in our tests, and r²SCAN overstated the largest splitting by 40% in the one metal that we set against photoemission (Yang et al., arXiv:2405.12575)."}, "notes": ["These values belong to the calculated collinear order, which may well not be the real one, and another order would have others.", "A mean splitting is over a k-mesh with points where symmetry allows no splitting, which in our tests made it typically 5% too low, and can hide most of a small one.", "The remaining notes are on the crystal's structure and ground state.", "In our tests on oxides, the gap in r²SCAN with a U missed measured ones by 0.5 eV on average, and was about as often too wide as too narrow.", "r²SCAN+U can choose the wrong magnetic order, or give one to a crystal that really has none."], "caution": "The crystal's structure or ground state is in some doubt; see the notes after the results.", "values": {"is_altermagnet": true, "largest_spin_moment_within_a_sphere_μB": 2.64, "wave_type": "d", "mean_splitting_in_the_top_1_eV_of_filled_states_eV": 0.014, "mean_splitting_in_the_bottom_1_eV_of_empty_states_eV": 0.003, "largest_splitting_in_those_filled_states_eV": 0.092, "is_clearly_below_other_sorts_of_order": false, "best_other_order_less_best_altermagnet_meV_per_magnetic_atom": null}, "structure": {"cell": {"a": 6.991, "b": 8.36, "c": 9.011, "beta": 113.16}, "sites": [["Zn", "4e", 0.1947, 0.058, 0.3161], ["Co", "4e", 0.2685, 0.0737, 0.8926], ["P", "4e", 0.0321, 0.7236, 0.9681], ["P", "4e", 0.4385, 0.7318, 0.258], ["O", "4e", 0.0179, 0.0899, 0.6566], ["O", "4e", 0.0543, 0.6135, 0.3997], ["O", "4e", 0.1237, 0.2317, 0.4515], ["O", "4e", 0.2493, 0.6692, 0.0999], ["O", "4e", 0.3803, 0.2398, 0.2965], ["O", "4e", 0.385, 0.61, 0.8097], ["O", "4e", 0.474, 0.5985, 0.3818]], "relaxed_in": "r²SCAN+U (U = 2.3 eV on Co)", "starting_structure": "a calculated one from the Materials Project"}, "ground_state": {"method": "r²SCAN+U", "program": "dft", "energy_above_hull_meV_per_atom": 0, "magnetic_order": "antiferromagnetic"}, "notes_on_the_results": {"notes": ["In the calculated order, spins are parallel out to 5.01 Å, and opposed in all of the Co–Co pairs at 5.38 Å and in all at 5.53 Å. The real crystal's pattern can be another.", "It is an altermagnet, of d-wave type. No translation or inversion takes one spin's atoms to the other's, but a twofold screw rotation does. So the two spins' bands are split, with a sign that changes across two surfaces through Γ. Of the orders that were searched, the best that isn't an altermagnet came out no higher than it. That compares the best order of each sort on the structure and k-points of the search's rougher runs, and so leaves out what each gains by relaxing. Some planes of its magnetic atoms lie 4.2 Å apart, and with the spins reversed in every other period across those it would be no altermagnet. With no atom moved, that order lies 1.5 meV per Co higher.", "The splittings leave out spin–orbit coupling, and are between each band and the same band of the other spin at its k-point. The largest splitting found in the top 1 eV of the filled states is 0.092 eV, between −0.80 and −0.71 eV from the valence top, at a point near k = (0.15, 0.33, 0.25). Bands are paired in order of energy, which understates a splitting where they cross. Here k is in the reciprocal axes of the conventional cell.", "The remaining notes are on the crystal's structure and ground state.", "Learned potentials relaxed some other structures of this formula and put them higher, and DFT didn't calculate them, so one may still be lower."]}, "run_times": {"this_property": ["r²SCAN+U single point, 2 runs (spin-polarised): 20 s (44 atoms, 24 k-points) and 27 s (88 atoms, 12 k-points) on 16 vCPUs (AMD EPYC)."]}}